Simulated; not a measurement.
{"formula": "Ti2Mn", "space_group": "I4/mmm", "property": "relaxed structure and formation energy", "method": {"name": "r²SCAN", "program": "dft", "known_error": "On magnetic metals in our tests, it missed measured formation enthalpies by 0.08 eV per atom and volumes by 2% on average. Its competing phases and elements may have used one too. Put on one zero, their energies agreed within 0.13 meV per atom in nine of ten, but about one magnetic run in fifty ended in another state."}, "notes": ["A learned potential took the relaxation's first steps, and DFT finished it. No distortion of lower symmetry was looked for, except any that an order of spins or orbitals brings, so the crystal may be unstable against one.", "The hull is built from a list of measured and predicted phases of these elements, in the same method. Most of those were relaxed by a learned potential and then loosely by DFT, which in a few left the potential's cell as it was.", "In our tests the cohesive energies of 22 transition metals missed by 0.4 eV per atom on average, and a compound carries its elements' errors in proportion.", "The states at the Fermi level are averaged over about 0.1 eV.", "The formation energy is relative to ω-Ti (lower in r²SCAN than its usual form) and antiferromagnetic δ-Mn (lower in r²SCAN than its usual form)."], "caution": "Some of these results are doubtful; see the notes after them.", "structure": {"cell": {"a": 3.016, "c": 9.712}, "sites": [["Ti", "4e", 0, 0, 0.3549], ["Mn", "2a", 0, 0, 0]], "relaxed_in": "r²SCAN", "before_relaxation": {"source": "a calculated one, made by putting other elements into a structure from the Materials Project or the Crystallography Open Database and relaxing it with the learned potential PET-OMat", "space_group": "I4/mmm", "cell": {"a": 3.021, "c": 9.602}, "sites": [["Ti", "4e", 0, 0, 0.3529], ["Mn", "2a", 0, 0, 0]]}}, "values": {"formation_energy_eV_per_atom": -0.058, "energy_above_hull_meV_per_atom": 25, "cohesive_energy_eV_per_atom": 4.26, "band_gap_eV": 0.0, "states_at_fermi_level_per_eV_per_atom": 0.68, "unenhanced_sommerfeld_coefficient_mJ_per_K2_per_mol_of_atoms": 1.6, "density_g_per_cm3": 5.66, "volume_Å3_per_atom": 14.73, "magnetic_order": "ferrimagnetic", "kind_of_order_is_decided_in_this_method": true, "net_moment_μB_per_formula_unit": 1.15, "dimensions_of_bonding": 3, "is_polar": false, "nearest_neighbours_Å": {"Ti–Mn": 2.56}, "neighbours": {"Ti": "4 Mn at 2.56 Å and 9 Ti (1 at 2.82, 4 at 2.95 and 4 at 3.02 Å)", "Mn": "8 Ti at 2.56 Å and 4 Mn at 3.02 Å"}, "lowest_mixture_of_other_formulas": [{"formula": "TiMn", "space_group": "Pm-3m", "share_of_atoms": 0.667, "formation_energy_eV_per_atom": -0.124, "structure_is_by_analogy": true}, {"formula": "Ti", "share_of_atoms": 0.333}], "energy_above_that_mixture_meV_per_atom": 25}, "notes_on_the_results": {"notes": ["Another structure of this formula, one from OQMD in space group Cmcm, lies 5 meV per atom below the crystal. That structure has a formation energy of −0.063 eV per atom and 14.5 Å³ per atom, and is listed with 6 atoms in its primitive cell. On its own mesh of k-points, that structure's gap is zero in r²SCAN.", "DFT often gives a metal weak moments that the real one lacks, so this one's may not be real.", "Against the structure on which the magnetic orders were first compared, the lowest one's relaxation strains the crystal by up to 1.5%."]}, "run_times": {"relaxation_and_ground_state": ["The learned potential PET-OMat, first guess at the structure, which DFT may not use (3 atoms): 7 s on 4 vCPUs (AMD EPYC).", "r²SCAN single point, 12 runs (spin-polarised): from 4 s (3 atoms, 243 k-points) to 4.0 min (6 atoms, 576 k-points, light settings) on 4 vCPUs, summing to 15 min.", "r²SCAN relaxation, 7 runs (3 atoms): from 8 s (864 k-points, spin-polarised, 4 steps) to 39 s (6,561 k-points, spin-polarised, 5 steps) on 4 vCPUs, summing to 2.3 min.", "r²SCAN relaxation (12 atoms, 1,600 k-points, spin-polarised, 5 steps): 6 s on one H100 GPU.", "r²SCAN single point, 6 runs: from 4 s (3 atoms, 1,024 k-points, light settings) to 4.4 min (12 atoms, 1,600 k-points, spin-polarised) on 4 vCPUs, summing to 5.8 min.", "r²SCAN single point with band energies (3 atoms, 6,561 k-points, bands at 387 k-points, spin-polarised): 33 s on 4 vCPUs (Intel Xeon 6975P-C).", "Together these used 93 vCPU-minutes and 6 s of an H100."]}}